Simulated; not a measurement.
{"formula": "C10H14CoN8O2", "space_group": "P-1", "property": "altermagnetism and spin splitting", "method": {"name": "r²SCAN+rVV10", "program": "dft", "known_error": "Its classing of a given order agreed with a second analysis for all 137 antiferromagnets in our tests, so it is as sure as the calculated order and structure."}, "notes": ["The remaining notes are on the crystal's structure and ground state.", "Without a U, the gap in r²SCAN+rVV10 of a compound with moments on an open d shell can be several times too narrow.", "r²SCAN+rVV10 can choose the wrong magnetic order, or give one to a crystal that really has none."], "values": {"is_altermagnet": false, "largest_spin_moment_within_a_sphere_μB": 2.58}, "structure": {"cell": {"a": 6.21, "b": 7.332, "c": 8.101, "alpha": 101.73, "beta": 105.94, "gamma": 100.51}, "sites": [["Co", "1a", 0, 0, 0], ["C", "2i", 0.1539, 0.8078, 0.5353], ["C", "2i", 0.2146, 0.6447, 0.9046], ["C", "2i", 0.2352, 0.3341, 0.8788], ["C", "2i", 0.4434, 0.1223, 0.288], ["C", "2i", 0.4333, 0.6867, 0.4036], ["O", "2i", 0.2357, 0.1231, 0.2607], ["N", "2i", 0.1723, 0.7903, 0.956], ["N", "2i", 0.2091, 0.1818, 0.9052], ["N", "2i", 0.273, 0.4942, 0.8361], ["N", "2i", 0.39, 0.7943, 0.5573], ["H", "2i", 0.0395, 0.6643, 0.5037], ["H", "2i", 0.096, 0.8719, 0.4259], ["H", "2i", 0.1454, 0.896, 0.6574], ["H", "2i", 0.3831, 0.3061, 0.5636], ["H", "2i", 0.335, 0.5361, 0.3651], ["H", "2i", 0.378, 0.7472, 0.291], ["H", "2i", 0.5019, 0.0489, 0.1829]], "relaxed_in": "r²SCAN+rVV10", "starting_structure": "a measured one from the Crystallography Open Database"}, "ground_state": {"method": "r²SCAN+rVV10", "program": "dft", "energy_above_hull_meV_per_atom": 226, "magnetic_order": "antiferromagnetic"}, "notes_on_the_results": {"notes": ["In the calculated order, spins are opposed in all of the Co–Co pairs at 6.21 Å and in all at 7.33 Å. The real crystal's pattern can be another.", "It isn't an altermagnet, since a translation takes one spin's atoms to the other's, which makes the two spins' bands the same at every k-point. None of the orders that were searched is one.", "The remaining notes are on the crystal's structure and ground state.", "Its volume ends 8% smaller and its cell's c ends 6% shorter than in the measured structure from which it began. The calculation leaves out thermal and zero-point expansion."]}}